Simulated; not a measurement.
{"formula": "Ba3GaBi", "space_group": "C2/m", "property": "relaxed structure and formation energy", "method": {"name": "r²SCAN+rVV10", "program": "dft"}, "notes": ["A learned potential took the relaxation's first steps, and DFT finished it. No distortion of lower symmetry was looked for, except any that an order of spins or orbitals brings, so the crystal may be unstable against one.", "The values with spin–orbit coupling rest on a further run, with no atom moved and the spins started along c. All the others leave it out.", "The hull is built from a list of measured and predicted phases of these elements, in the same method. Most of those were relaxed by a learned potential and then loosely by DFT, which in a few left the potential's cell as it was.", "Without spin–orbit coupling, which lowers free atoms of Tl, Pb, Bi and Po, the cohesive energy is too high.", "The states at the Fermi level are averaged over about 0.1 eV.", "A label such as Ba1 counts that element's sites, in the structure's order.", "The formation energy is relative to bcc Ba, α-Ga and rhombohedral Bi.", "Our list of phases has no other structure of this formula, so none was compared."], "caution": "Some of these results are doubtful; see the notes after them.", "structure": {"cell": {"a": 18.442, "b": 4.706, "c": 9.693, "beta": 96.01}, "sites": [["Ba", "4i", 0.049, 0, 0.1691], ["Ba", "4i", 0.2402, 0, 0.8126], ["Ba", "4i", 0.3928, 0, 0.4446], ["Ga", "4i", 0.215, 0, 0.4404], ["Bi", "4i", 0.3942, 0, 0.0812]], "relaxed_in": "r²SCAN+rVV10", "before_relaxation": {"source": "a calculated one from the Alexandria database", "space_group": "C2/m", "cell": {"a": 18.712, "b": 4.773, "c": 9.853, "beta": 94.7}, "sites": [["Ba", "4i", 0.0482, 0, 0.1714], ["Ba", "4i", 0.2408, 0, 0.8132], ["Ba", "4i", 0.3912, 0, 0.44], ["Ga", "4i", 0.2147, 0, 0.4409], ["Bi", "4i", 0.3935, 0, 0.0771]]}}, "values": {"formation_energy_eV_per_atom": -0.732, "energy_above_hull_meV_per_atom": 90, "cohesive_energy_eV_per_atom": 3.18, "band_gap_eV": 0.0, "states_at_fermi_level_per_eV_per_atom": 0.19, "unenhanced_sommerfeld_coefficient_mJ_per_K2_per_mol_of_atoms": 0.46, "density_g_per_cm3": 5.48, "volume_Å3_per_atom": 41.82, "magnetic_order": "ferromagnetic", "kind_of_order_is_decided_in_this_method": false, "net_moment_μB_per_formula_unit": 0.02, "formation_energy_with_spin_orbit_eV_per_atom": -0.727, "band_gap_with_spin_orbit_eV": 0.0, "states_at_fermi_level_with_spin_orbit_per_eV_per_atom": 0.21, "dimensions_of_bonding": 3, "is_polar": false, "nearest_neighbours_Å": {"Ga–Ga": 2.87, "Ba–Ga": 3.27, "Ba–Bi": 3.53, "Ba–Ba": 3.57}, "neighbours": {"Ba1": "5 Ba (1 at 3.57, 2 at 4.46 and 2 at 4.53 Å), 4 Bi (2 at 3.61 and 2 at 3.73 Å) and 1 Ga at 3.82 Å", "Ba2": "3 Ga (2 at 3.56 and 1 at 3.59 Å), 3 Bi (2 at 3.64 and 1 at 3.65 Å) and 6 Ba (2 at 4.06, 2 at 4.31 and 2 at 4.53 Å)", "Ba3": "3 Ga (1 at 3.27 and 2 at 3.34 Å), 1 Bi at 3.53 Å and 5 Ba (1 at 3.99, 2 at 4.06 and 2 at 4.46 Å)", "Ga": "2 Ga at 2.87 Å (110° apart) and 7 Ba at 3.27 to 3.82 Å", "Bi": "8 Ba at 3.53 to 3.73 Å"}, "lowest_mixture_of_other_formulas": [{"formula": "Ba5Bi3", "space_group": "P6_3/mcm", "share_of_atoms": 0.533, "formation_energy_eV_per_atom": -1.155, "structure_is_from": "the Materials Project"}, {"formula": "Ba3Ga2", "space_group": "C2/c", "share_of_atoms": 0.267, "formation_energy_eV_per_atom": -0.416, "structure_is_by_analogy": true}, {"formula": "Ba8Ga7", "space_group": "P2_13", "share_of_atoms": 0.2, "formation_energy_eV_per_atom": -0.475, "structure_is_from": "the Materials Project"}], "energy_above_that_mixture_meV_per_atom": 90}, "notes_on_the_results": {"notes": ["The magnetic order is undecided, since the lowest states are too close to rank with confidence. DFT often gives a metal weak moments that the real one lacks, so this one's may not be real.", "It has no gap, as the valence and conduction bands overlap, by at least 0.28 eV.", "With spin–orbit coupling it has no gap, as the valence and conduction bands, of both spins together, overlap by at least 0.27 eV. Without it there is none, as they overlap by at least 0.28 eV. The two overlaps come from different k-points, so a change in them needn't all be the coupling's."], "on_the_method": {"known_error": "On compounds with a large volume per atom in our tests, it missed measured formation enthalpies by 0.06 eV per atom and volumes by 1.7% on average. Its competing phases and elements may have used any of our builds. Put on one zero, their energies agreed within 0.13 meV per atom in nine of ten, but about one magnetic run in fifty ended in another state."}}, "run_times": {"relaxation_and_ground_state": ["The learned potential PET-MAD, first guess at the structure, which DFT may not use (10 atoms): 11 s on 4 vCPUs (AMD EPYC).", "r²SCAN+rVV10 single point (10 atoms, 24 k-points, spin-polarised): 21 s on 4 vCPUs (AMD EPYC).", "r²SCAN+rVV10 single point, 9 runs (light settings): from 6 s (10 atoms, 108 k-points) to 82 s (20 atoms, 72 k-points, spin-polarised) on 16 vCPUs, summing to 4.7 min.", "r²SCAN+rVV10 relaxation, 6 runs: from 13 s (10 atoms, 240 k-points, 2 steps) to 79 s (20 atoms, 144 k-points, spin-polarised, 4 steps) on 16 vCPUs, summing to 4.0 min.", "r²SCAN+rVV10 single point with band energies, 3 runs (10 atoms, 288 k-points, spin-polarised): from 32 s (bands at 25 k-points) to 51 s (bands at 168 k-points) on 16 vCPUs (AMD EPYC), summing to 2.1 min.", "r²SCAN+rVV10 single point with density of states (10 atoms, 48 k-points, 384-point k-mesh for the density of states, spin-polarised): 24 s on 16 vCPUs (AMD EPYC).", "r²SCAN+rVV10+SOC single point with density of states (10 atoms, 48 k-points, 384-point k-mesh for the density of states): 1.7 min on 16 vCPUs (AMD EPYC).", "r²SCAN+rVV10+SOC single point with band energies (10 atoms, 48 k-points, bands at 18 k-points): 38 s on 16 vCPUs (AMD EPYC).", "Together these used 3.6 vCPU-hours."]}}